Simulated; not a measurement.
{"formula": "Ca6Ag2Zn", "space_group": "Fmmm", "property": "plasma frequency and Fermi velocity", "method": {"name": "r²SCAN", "program": "The DFT code and BoltzTraP2 26.3.1", "known_error": "In our tests on 28 metals, its plasma frequencies missed the measured ones by 13% in the median and were mostly too high, most of all in the magnets Fe and FeSn, at 1.7 and 2.6 times the measured."}, "notes": ["BoltzTraP2 interpolated the bands from 6422 irreducible k-points. The sums over the Fermi surface are at 300 K, without spin–orbit coupling. The plasma frequency is Drude's, unscreened. All electrons are taken to have one mean free path λ, which isn't calculated. Correlations that make electrons heavier are left out."], "values": {"plasma_frequency_eV": 4.19, "rms_fermi_velocity_1e5_m_per_s": 5.05, "resistivity_times_mean_free_path_1e-16_ohm_m2": 15.7, "lowest_plasma_frequency_eV": 4.02, "highest_plasma_frequency_eV": 4.28, "resistivity_times_mean_free_path_along_best_axis_1e-16_ohm_m2": 15.2, "resistivity_times_mean_free_path_along_worst_axis_1e-16_ohm_m2": 16.5}, "structure": {"cell": {"a": 5.267, "b": 13.275, "c": 15.78}, "sites": [["Ca", "8h", 0, 0.3655, 0], ["Ca", "16m", 0, 0.1342, 0.1664], ["Ag", "8i", 0, 0, 0.3347], ["Zn", "4a", 0, 0, 0]], "relaxed_in": "r²SCAN", "starting_structure": "a calculated one from the Alexandria database"}, "ground_state": {"method": "r²SCAN", "program": "dft", "energy_above_hull_meV_per_atom": 28, "magnetic_order": "none"}, "notes_on_the_results": {"notes": ["The plasma frequency is 4.28 eV along a, 4.27 along b and 4.02 along c, with a root mean square of 4.19. On their own k-mesh, these sums have 0.81 states per eV and atom at the Fermi level.", "The resistivity times λ is 15.2 × 10⁻¹⁶ Ω m² along b, 15.5 along a and 16.5 along c, with a harmonic mean of 15.7."]}, "run_times": {"this_property": ["r²SCAN single point with band energies, 15 runs (9 atoms, 192 k-points): from 12 s (bands at 168 k-points) to 50 s (bands at 1,605 k-points) on 16 vCPUs (AMD EPYC), summing to 6.4 min.", "BoltzTraP2, band interpolation and Boltzmann transport, 5 runs (9 atoms, 7 bands): from 3 s (70 irreducible k-points) to 36 s (2,419 irreducible k-points) on 4 vCPUs (AMD EPYC), summing to 55 s.", "BoltzTraP2, band interpolation and Boltzmann transport (9 atoms, 7 bands, 6,422 irreducible k-points): 2.1 min on 32 vCPUs (AMD EPYC).", "Together these used 2.9 vCPU-hours."]}}